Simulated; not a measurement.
{"formula": "Cr2IrC", "space_group": "P6_3/mmc", "property": "Mössbauer parameters", "of": {"nucleus": "193Ir"}, "method": {"name": "r²SCAN", "program": "dft", "known_error": "These runs use the DFT code's usual PAW data, as the ground state did."}, "notes": ["The hyperfine field rests on the calculated magnetic order, leaves out its orbital and dipolar parts, which can be as large, and isn't given as a value. It has hardly been tested at this nucleus, and may be several times off.", "Spin–orbit coupling is left out, which can move the gradients at and beside Ir. In our tests it moved some heavy elements' by next to nothing, and Bi's in Bi₂Se₃ by over half.", "The gradients are those of the magnetic state, whose order, uneven filling of the orbitals or slight distortion can give a site a gradient or an asymmetry that the structure's symmetry forbids.", "The remaining notes are on the crystal's structure and ground state.", "r²SCAN puts the magnetic metals Cr, Fe and Co too low in energy beside many of their compounds, so one that has been made can seem unstable, most of all where that element is among its competing phases.", "r²SCAN can give a metal moments that are too large, or that the real one lacks, and can choose the wrong order."], "caution": "The crystal's structure or ground state is in some doubt; see the notes after the results.", "values": {"sites": {"Ir": {"isomer_shift_mm_per_s": 0.62, "quadrupole_splitting_mm_per_s": -1.43, "Vzz_1e21_V_per_m2": -9.27, "asymmetry": 0.06, "Vzz_axis": "along c", "contact_hyperfine_field_T": null}}}, "structure": {"cell": {"a": 2.791, "c": 13.106}, "sites": [["Cr", "4f", "1/3", "2/3", 0.588], ["Ir", "2c", "1/3", "2/3", 0.25], ["C", "2a", 0, 0, 0]], "relaxed_in": "r²SCAN", "starting_structure": "a calculated one, made by putting other elements into a structure from the Materials Project or the Crystallography Open Database and relaxing it with the learned potential PET-OMat"}, "ground_state": {"method": "r²SCAN", "program": "dft", "energy_above_hull_meV_per_atom": 63, "magnetic_order": "antiferromagnetic"}, "notes_on_the_results": {"notes": ["The parameters are for atoms at rest. Velocities are for the γ ray of 73 keV. The splitting has the sign of eQVzz, for the ground level's tabulated quadrupole moment Q of +751 mb (Stone, IAEA, INDC(NDS)-0833, 2021).", "At Ir the calculation gives a contact hyperfine field of size 24.7 T.", "By Löwdin's projections in the DFT code, Ir's d orbitals hold 7.88 electrons, and dxy + dx²−y² − (dxz + dyz)/2 − dz² is −0.12, with z along the axis of Vzz. These counts move charge from anions to cations, so they compare only between sites with like neighbours, and to about 0.03 electron. A positive imbalance makes Vzz more positive, but uneven p orbitals, which aren't counted, often outweigh it.", "The isomer shift is against Ir metal, from the density at the nucleus by a straight line that is fitted to the measured shifts of 7 sites. So few sites make the known error itself unsure, and five of them are complex ions, which we calculated in salts of our own choice.", "The remaining notes are on the crystal's structure and ground state.", "In its magnetic order, a distortion shifts atoms by up to 0.04 Å, which is averaged out in the structure that is given."]}, "run_times": {"this_property": ["r²SCAN single point with electric field gradients (16 atoms, 1,056 k-points, spin-polarised): 42 s on 16 vCPUs (Intel Xeon).", "r²SCAN single point with electric field gradients on a coarser k-mesh as a check (16 atoms, 504 k-points, spin-polarised): 1.8 min on 4 vCPUs (Intel Xeon).", "r²SCAN single point (16 atoms, 504 k-points, spin-polarised): 36 s on 16 vCPUs (AMD EPYC).", "Together these used 28 vCPU-minutes."]}}